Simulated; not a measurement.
{"formula": "SmAuSn", "space_group": "P6_3mc", "property": "shifts of the vibrations at Γ with pressure", "method": {"name": "harmonic modes at Γ, from force constants by perturbation theory in r²SCAN, in cells with 2% less and more volume, with the shape and atoms relaxed", "program": "Our DFT code, with our own scripts for the modes and their slopes", "known_error": "In our only test on a metal, Sb, the slope was nearly twice the measured one, while in 14 insulators without moments, half of 62 measured slopes, all under 10 cm⁻¹ per GPa, were met within 0.4."}, "notes": ["A Grüneisen parameter is −d ln ν/d ln V, and a slope is that times the frequency over the bulk modulus, both at zero pressure and 0 K.", "In our tests, two codes' Grüneisen parameters differed by up to 0.15 for lines above 170 cm⁻¹, and mostly by up to 0.4 for those from 90 to 150, and none under 90 was compared. For a line near 90 cm⁻¹ that pressure softens fast, they were −5.9 and −4.4.", "In our tests on 20 non-magnetic metals in r²SCAN, 1.5 times the k-points along each axis changed the highest line's Grüneisen parameter by 3% or less in 18, and by 10 and 14% in the other two.", "The k-points can move a metal's low modes far: in our tests a denser mesh raised one by half in one metal, and made a large imaginary one real in another.", "Our tests of these vibrations against measurement had no crystal with a partly filled 4f shell in the core.", "The values leave out spin–orbit coupling.", "The remaining notes are on the crystal's structure and ground state.", "A real form can lie above another if it is made at high pressure or temperature. DFT can also misrank two forms, as r²SCAN puts rutile above anatase, and hcp Co above bcc.", "Sm is calculated as trivalent, with its 4f electrons held in the core, so their moment and levels are left out. Its PAW file is pslibrary's, regenerated with an added f projector that was set by agreement with VASP.", "The ground state's values with spin–orbit coupling are our DFT code's without it, plus the changes that VASP finds in r²SCAN, since our DFT code can't add it with our PAW files that hold 4f electrons in the core."], "caution": "Some of these results are doubtful; see the notes after them.", "structure": {"cell": {"a": 4.712, "c": 7.588}, "sites": [["Sm", "2a", 0, 0, 0], ["Au", "2b", "1/3", "2/3", 0.1769], ["Sn", "2b", "1/3", "2/3", 0.775]], "relaxed_in": "r²SCAN", "starting_structure": "a calculated one from the Materials Project"}, "values": {"highest_mode_slope_cm-1_per_GPa": 3.7, "highest_mode_gruneisen_parameter": 2.0, "least_gruneisen_parameter_of_modes_from_50_cm-1": 1.4, "modes": [{"frequency_cm-1": 62, "symmetry": "E2", "allowed_in": "Raman", "gruneisen_parameter": 2.8, "slope_cm-1_per_GPa": 2.1, "kinetic_energy_and_motion": "Au 73%, Sm 17%"}, {"frequency_cm-1": 65, "symmetry": "B1", "allowed_in": "neither Raman nor infrared", "gruneisen_parameter": 2.2, "slope_cm-1_per_GPa": 1.7, "kinetic_energy_and_motion": "Au 100%"}, {"frequency_cm-1": 78, "symmetry": "A1", "allowed_in": "Raman and infrared", "gruneisen_parameter": 2.0, "slope_cm-1_per_GPa": 1.9, "kinetic_energy_and_motion": "Au 54%, Sm 40%"}, {"frequency_cm-1": 105, "symmetry": "E2", "allowed_in": "Raman", "gruneisen_parameter": 1.4, "slope_cm-1_per_GPa": 1.9, "kinetic_energy_and_motion": "Sm 70%, Sn 25%"}, {"frequency_cm-1": 114, "symmetry": "E1", "allowed_in": "Raman and infrared", "gruneisen_parameter": 1.9, "slope_cm-1_per_GPa": 2.6, "kinetic_energy_and_motion": "Au 50%, Sm 49%"}, {"frequency_cm-1": 120, "symmetry": "B1", "allowed_in": "neither Raman nor infrared", "gruneisen_parameter": 1.6, "slope_cm-1_per_GPa": 2.3, "kinetic_energy_and_motion": "Sn 87%"}, {"frequency_cm-1": 123, "symmetry": "A1", "allowed_in": "Raman and infrared", "gruneisen_parameter": 1.7, "slope_cm-1_per_GPa": 2.5, "kinetic_energy_and_motion": "Sn 69%, Sm 28%"}, {"frequency_cm-1": 145, "symmetry": "B1", "allowed_in": "neither Raman nor infrared", "gruneisen_parameter": 1.4, "slope_cm-1_per_GPa": 2.4, "kinetic_energy_and_motion": "Sm 87%"}, {"frequency_cm-1": 152, "symmetry": "E2", "allowed_in": "Raman", "gruneisen_parameter": 2.0, "slope_cm-1_per_GPa": 3.8, "kinetic_energy_and_motion": "Sn 65%, Au 22%"}, {"frequency_cm-1": 153, "symmetry": "E1", "allowed_in": "Raman and infrared", "gruneisen_parameter": 2.0, "slope_cm-1_per_GPa": 3.7, "kinetic_energy_and_motion": "Sn 73%, Sm 19%"}], "bulk_modulus_GPa": 82, "percent_change_of_axes_for_1_percent_of_volume": {"a": 0.25, "c": 0.51}}, "ground_state": {"method": "r²SCAN", "program": "our DFT code", "energy_above_hull_meV_per_atom": 34, "magnetic_order_without_4f_moments": "none"}, "notes_on_the_results": {"notes": ["If it's really a metal, free electrons largely hide the infrared lines.", "A separate calculation of its harmonic spectrum, by frozen waves, found no imaginary mode at its own wavevectors.", "The remaining notes are on the crystal's structure and ground state.", "The crystal lies 34 meV per atom above another structure of this formula, one from the Materials Project in space group F-43m."]}, "run_times": {"this_property": ["Our DFT code, r²SCAN relaxation in a fixed cell, 5 runs (6 atoms, 847 k-points): from 5 s (2 steps) to 27 s (4 steps) on 16 vCPUs, summing to 74 s.", "Our DFT code, r²SCAN DFPT Γ-point phonons with their ground state, 3 runs (6 atoms, 847 k-points): 1.7 to 5.1 min each on 16 vCPUs, summing to 8.5 min.", "Together these used 2.6 vCPU-hours."]}}